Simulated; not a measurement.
{"material": "amorphous SiO₂/largely crystalline HfO₂ with an oxide layer of 75% Pb and 25% Ce", "family": "dipole layers between amorphous silica and largely crystalline hafnia", "design": {"dopant": "Pb", "codopant": "Ce", "share": 25}, "added_cations_1e14_per_cm2": {"Ce": 1.81, "Pb": 5.44}, "method": "Learned potentials made this structure. NEP89 quenched the two films, and PET-MAD relaxed them, and then, with every mass set to 25 u, melted the middle of the stack at 5000 K, held it at 3200 K for 4.5 ps, cooled it to 1400 K in 9 ps and then to 100 K, and relaxed it. r²SCAN at 500 eV (PAW, Γ point, dipole correction) then relaxed it for up to 12 steps, towards 0.12 eV/Å. Atoms tagged 0 stayed where the potentials put them, and those tagged 2 moved as one body. The undoped stacks' and crystalline oxides' values were calculated beforehand in the DFT code, with the same PAW files. A threshold shift is the vacuum step of a blank, which is the same stack with a layer of HfO₂, less this stack's.", "check_against_measurements": "This method missed its check: for six elements, differences between mean shifts were 0.32 V off, where 0.25 was allowed and predicting no change gives 0.44. That supports a large change's direction, and not its size. The other quantities are unchecked. No measured shift was compared for Ce. No measured shift was compared for Pb.", "limits": "There is no silicon channel, gate metal or fixed charge, and the layer was put at the interface by hand. The potentials have no explicit long-range electrostatics. PET-MAD's energies favour large dipoles more than r²SCAN's do, so it probably exaggerates differences between layers. The slab's free faces can set its gap. The melt's height is fixed by an assumed volume for each oxide, which the added thickness mostly repeats.", "note": "This is one small glass. Its step scatters from glass to glass by 0.6 to 1.2 V, depending on the layer, so only the mean of many is a prediction. A state's shares are as the DFT code divides it among the atoms, and another division would give other shares.", "zero_of_the_shifts": "The blank only adds HfO₂ to HfO₂, which should shift nothing, yet its vacuum step lies 0.26 ± 0.05 V from that of the stack with no layer, for an unknown cause. So the zero of these shifts is unsure by about that much, and those from the blank were mostly more negative than the measured ones.", "threshold_shift_of_all_cells_V": {"mean": -0.707, "standard_error": 0.065, "cells": 122, "mean_from_the_stack_with_no_layer": -0.448}, "r2SCAN": {"vacuum_step_hafnia_less_silica_eV": 0.131, "slab_gap_eV": 1.159, "highest_filled_state_shares": {"Si": 0.0, "O": 0.72, "Hf": 0.05, "Pb": 0.23, "Ce": 0.0}, "lowest_empty_state_shares": {"Si": 0.0, "O": 0.03, "Hf": 0.0, "Pb": 0.0, "Ce": 0.97}, "threshold_shift_V": -1.535, "largest_force_left_eV_per_angstrom": 0.087, "dopants": {"Ce": {"effective_coordination_number": 4.73, "oxygen_bond_angstrom": 2.219, "share_of_its_oxygens_on_Si": 0.55, "share_of_its_oxygens_on_Hf": 0.55}, "Pb": {"effective_coordination_number": 3.85, "oxygen_bond_angstrom": 2.38, "share_of_its_oxygens_on_Si": 0.24, "share_of_its_oxygens_on_Hf": 0.81}}, "Si_O_Si_bridges": 43, "oxygens_on_one_Si": 10, "O_O_bonds": 0}, "structure_from_the_learned_potentials": {"cell_angstrom": [10.5, 10.5, 29.0], "elements": "Si O Si O O Si Si O Si O O O O Si O Si O O O O Si O Si O O Si Si Si O O O O Si O O Si O O O Si O O O Si O Si O O O O O O O Si Si O O O O O O O Si Si Si O Si O O Si O O O Hf O O O Hf Hf O Hf O O O O O O O O O O Hf O O O Hf O O O Hf O O O O O Hf O O O Hf O Hf O Hf Hf O Hf O O O O O Hf Hf O Hf Hf O O O Hf O Hf Hf O O Hf O O O Hf O Hf Hf Pb O O O Pb Pb Ce O O O O O Ce Pb Pb Pb O O", "tags": "000011000110111111111010000111101010110101001101010011001110000000001100122111212212122122211111112122112221221221221211122211112212211221222111111111111111111111", "positions_angstrom": [[4.75, 7.036, 8.392], [2.42, 5.132, 5.646], [0.911, 1.338, 5.911], [9.968, 1.146, 5.142], [0.699, 0.187, 11.723], [7.542, 5.833, 9.033], [4.015, 5.354, 6.024], [6.361, 6.863, 8.602], [9.177, 10.267, 5.575], [0.823, 9.023, 9.532], [7.854, 7.322, 12.269], [8.077, 5.046, 7.744], [9.624, 5.566, 11.881], [4.838, 1.29, 10.939], [7.085, 4.73, 10.128], [0.894, 10.351, 13.343], [2.702, 4.846, 10.31], [4.506, 3.946, 14.267], [3.737, 0.882, 11.973], [9.985, 8.308, 11.38], [1.532, 4.648, 9.182], [4.184, 5.686, 7.632], [3.485, 6.068, 11.108], [8.884, 2.545, 7.857], [4.571, 6.675, 5.235], [6.017, 2.934, 5.999], [1.333, 4.062, 6.239], [7.617, 0.864, 10.862], [4.717, 5.418, 11.922], [6.117, 6.014, 14.189], [2.556, 6.771, 12.235], [9.097, 10.41, 7.215], [9.072, 6.952, 11.265], [2.568, 8.235, 5.255], [5.39, 2.837, 10.834], [8.727, 3.839, 6.883], [7.222, 0.996, 9.296], [4.637, 0.88, 9.357], [7.56, 3.459, 5.794], [5.383, 4.862, 13.313], [10.188, 4.301, 6.246], [8.027, 2.428, 11.255], [1.618, 2.688, 5.405], [0.97, 7.788, 8.607], [1.188, 6.278, 8.87], [10.24, 9.871, 10.707], [4.386, 8.223, 7.331], [8.602, 10.215, 11.429], [6.209, 0.022, 7.25], [9.846, 0.587, 9.598], [0.701, 8.116, 7.073], [10.209, 9.089, 5.054], [0.275, 3.93, 9.814], [2.404, 7.644, 13.683], [6.171, 10.5, 5.62], [0.667, 1.459, 7.51], [8.715, 6.771, 9.673], [6.76, 4.096, 12.704], [3.997, 7.08, 9.863], [5.818, 1.536, 5.159], [7.659, 10.104, 5.045], [1.819, 3.884, 7.761], [4.148, 8.184, 5.709], [5.887, 1.155, 8.36], [1.2, 8.951, 5.769], [4.926, 4.071, 5.606], [9.696, 1.158, 8.101], [5.078, 9.391, 5.119], [3.846, 8.31, 14.031], [6.8, 3.549, 11.175], [1.77, 10.483, 5.78], [5.759, 2.565, 7.569], [4.204, 0.486, 19.524], [4.293, 2.616, 23.531], [0.293, 9.62, 21.943], [8.435, 2.734, 17.75], [6.86, 6.511, 18.243], [5.622, 9.637, 19.824], [6.959, 7.866, 22.428], [3.58, 2.908, 19.319], [4.296, 6.115, 23.53], [3.15, 0.867, 23.953], [1.184, 2.664, 18.131], [5.592, 7.865, 23.9], [6.848, 7.934, 20.353], [0.295, 6.118, 21.942], [5.543, 9.619, 21.944], [6.041, 4.309, 16.615], [0.34, 4.366, 23.897], [8.069, 2.616, 22.139], [8.071, 6.116, 22.137], [4.728, 2.76, 16.155], [9.248, 7.527, 14.619], [1.376, 8.812, 13.309], [6.374, 4.274, 19.929], [5.55, 6.3, 19.769], [1.45, 4.612, 20.269], [9.674, 7.737, 17.334], [8.399, 4.366, 23.95], [0.137, 6.143, 19.796], [5.54, 2.617, 21.944], [3.151, 7.867, 23.952], [1.935, 0.786, 14.11], [1.524, 7.82, 20.14], [0.29, 2.615, 21.94], [9.545, 2.615, 23.527], [3.149, 4.367, 23.955], [1.046, 5.844, 17.855], [5.591, 4.365, 23.9], [9.548, 9.615, 23.531], [6.714, 0.894, 20.333], [9.544, 6.115, 23.528], [0.343, 0.867, 23.9], [7.712, 4.574, 17.812], [1.708, 4.366, 22.427], [2.821, 9.617, 22.14], [8.501, 8.979, 13.419], [5.544, 6.116, 21.943], [9.144, 4.956, 19.296], [9.159, 10.088, 18.826], [1.331, 0.786, 20.322], [8.402, 0.868, 23.955], [4.295, 9.617, 23.529], [6.958, 0.866, 22.429], [3.156, 4.099, 16.545], [0.306, 9.541, 19.793], [8.202, 8.2, 18.592], [6.631, 9.444, 18.111], [2.818, 2.617, 22.142], [2.822, 6.115, 22.14], [5.473, 2.394, 19.703], [5.591, 0.868, 23.902], [1.708, 0.866, 22.425], [2.518, 1.129, 18.621], [9.501, 7.824, 20.082], [8.07, 9.617, 22.146], [1.71, 7.866, 22.426], [3.992, 5.627, 18.738], [8.401, 7.864, 23.954], [0.342, 7.868, 23.898], [6.957, 4.366, 22.426], [1.576, 9.874, 18.221], [0.035, 6.478, 16.056], [2.447, 4.35, 18.465], [1.391, 2.448, 15.641], [5.794, 1.996, 17.766], [4.404, 8.036, 19.656], [6.78, 9.521, 14.038], [7.674, 0.759, 16.968], [0.074, 3.517, 11.898], [8.382, 5.568, 14.046], [5.392, 1.327, 14.911], [8.722, 5.413, 16.348], [1.777, 6.875, 14.974], [3.182, 1.454, 16.696], [6.179, 0.503, 11.569], [4.742, 10.305, 13.75], [2.781, 7.928, 18.132], [4.708, 6.038, 16.114], [9.824, 2.558, 19.619], [10.265, 4.978, 14.498], [9.873, 10.354, 13.947]]}, "structure_after_r2SCAN": {"cell_angstrom": [10.5, 10.5, 29.0], "elements": "Si O Si O O Si Si O Si O O O O Si O Si O O O O Si O Si O O Si Si Si O O O O Si O O Si O O O Si O O O Si O Si O O O O O O O Si Si O O O O O O O Si Si Si O Si O O Si O O O Hf O O O Hf Hf O Hf O O O O O O O O O O Hf O O O Hf O O O Hf O O O O O Hf O O O Hf O Hf O Hf Hf O Hf O O O O O Hf Hf O Hf Hf O O O Hf O Hf Hf O O Hf O O O Hf O Hf Hf Pb O O O Pb Pb Ce O O O O O Ce Pb Pb Pb O O", "tags": "000011000110111111111010000111101010110101001101010011001110000000001100122111212212122122211111112122112221221221221211122211112212211221222111111111111111111111", "positions_angstrom": [[4.75, 7.036, 8.392], [2.42, 5.132, 5.646], [0.911, 1.338, 5.911], [9.968, 1.146, 5.142], [0.718, 0.246, 11.701], [7.559, 5.857, 9.022], [4.015, 5.354, 6.024], [6.361, 6.863, 8.602], [9.177, 10.267, 5.575], [0.899, 9.054, 9.503], [7.773, 7.531, 12.171], [8.077, 5.046, 7.744], [9.512, 5.691, 11.874], [4.821, 1.351, 10.913], [7.107, 4.774, 10.125], [0.869, 10.382, 13.319], [2.698, 4.879, 10.267], [4.392, 4.094, 14.102], [3.699, 1.011, 11.944], [9.986, 8.368, 11.273], [1.502, 4.653, 9.177], [4.184, 5.686, 7.632], [3.45, 6.125, 11.039], [8.884, 2.545, 7.857], [4.571, 6.675, 5.235], [6.017, 2.934, 5.999], [1.333, 4.062, 6.239], [7.593, 0.918, 10.865], [4.735, 5.519, 11.78], [6.027, 6.177, 14.047], [2.51, 6.801, 12.169], [9.097, 10.41, 7.215], [9.002, 7.079, 11.225], [2.568, 8.235, 5.255], [5.385, 2.894, 10.771], [8.727, 3.839, 6.883], [7.228, 1.008, 9.285], [4.629, 0.892, 9.342], [7.56, 3.459, 5.794], [5.33, 4.991, 13.202], [10.188, 4.301, 6.246], [7.997, 2.479, 11.251], [1.618, 2.688, 5.405], [0.97, 7.788, 8.607], [1.152, 6.267, 8.828], [10.278, 9.916, 10.686], [4.386, 8.223, 7.331], [8.598, 10.296, 11.432], [6.209, 0.022, 7.25], [9.856, 0.59, 9.58], [0.701, 8.116, 7.073], [10.209, 9.089, 5.054], [0.253, 3.965, 9.845], [2.341, 7.71, 13.587], [6.171, 10.5, 5.62], [0.667, 1.459, 7.51], [8.708, 6.829, 9.626], [6.709, 4.175, 12.676], [3.946, 7.147, 9.812], [5.818, 1.536, 5.159], [7.659, 10.104, 5.045], [1.819, 3.884, 7.761], [4.148, 8.184, 5.709], [5.887, 1.155, 8.36], [1.2, 8.951, 5.769], [4.926, 4.071, 5.606], [9.696, 1.158, 8.101], [5.078, 9.391, 5.119], [3.76, 8.439, 13.908], [6.785, 3.598, 11.159], [1.77, 10.483, 5.78], [5.759, 2.565, 7.569], [4.113, 0.832, 19.396], [4.189, 2.968, 23.326], [0.188, 9.971, 21.737], [8.323, 3.055, 17.582], [6.72, 6.848, 18.027], [5.547, 9.985, 19.618], [6.855, 8.218, 22.223], [3.484, 3.233, 19.132], [4.191, 6.466, 23.324], [3.046, 1.218, 23.747], [1.107, 2.959, 17.885], [5.488, 8.216, 23.695], [6.746, 8.28, 20.138], [0.191, 6.47, 21.737], [5.439, 9.97, 21.739], [5.958, 4.589, 16.438], [0.236, 4.718, 23.692], [7.965, 2.968, 21.934], [7.967, 6.468, 21.932], [4.666, 3.024, 16.006], [9.174, 7.678, 14.491], [1.242, 8.811, 13.227], [6.272, 4.62, 19.679], [5.429, 6.663, 19.568], [1.345, 4.929, 20.07], [9.603, 8.002, 17.175], [8.295, 4.718, 23.745], [0.03, 6.477, 19.618], [5.436, 2.969, 21.738], [3.047, 8.219, 23.746], [1.995, 0.706, 14.102], [1.418, 8.155, 19.915], [0.186, 2.967, 21.734], [9.44, 2.967, 23.322], [3.044, 4.718, 23.75], [0.95, 6.123, 17.696], [5.486, 4.717, 23.694], [9.443, 9.967, 23.325], [6.64, 1.232, 20.126], [9.44, 6.467, 23.322], [0.239, 1.219, 23.694], [7.578, 4.867, 17.721], [1.604, 4.718, 22.221], [2.717, 9.969, 21.935], [8.373, 9.167, 13.384], [5.439, 6.467, 21.738], [9.029, 5.285, 19.158], [9.058, 10.409, 18.604], [1.216, 1.132, 20.115], [8.297, 1.22, 23.749], [4.191, 9.968, 23.324], [6.854, 1.218, 22.224], [3.077, 4.346, 16.371], [0.191, 9.872, 19.594], [8.101, 8.515, 18.384], [6.538, 9.774, 17.89], [2.714, 2.969, 21.936], [2.718, 6.467, 21.935], [5.374, 2.718, 19.534], [5.487, 1.22, 23.696], [1.603, 1.217, 22.22], [2.439, 1.436, 18.471], [9.385, 8.159, 19.888], [7.966, 9.968, 21.941], [1.605, 8.218, 22.221], [3.869, 5.971, 18.529], [8.296, 8.215, 23.749], [0.238, 8.219, 23.693], [6.853, 4.718, 22.221], [1.476, 10.209, 18.03], [-0.049, 6.684, 15.929], [2.352, 4.655, 18.285], [1.38, 2.65, 15.496], [5.726, 2.284, 17.612], [4.309, 8.395, 19.405], [6.677, 9.705, 14.054], [7.612, 1.073, 16.771], [0.083, 3.724, 11.987], [8.262, 5.722, 14.013], [5.379, 1.586, 14.777], [8.618, 5.69, 16.24], [1.762, 6.933, 14.885], [3.16, 1.68, 16.537], [6.149, 0.566, 11.55], [4.57, 10.496, 13.803], [2.653, 8.253, 17.916], [4.602, 6.33, 15.992], [9.752, 2.877, 19.43], [10.183, 5.089, 14.445], [9.844, 10.473, 13.906]]}, "run_times": ["melt and quench of 2 cells with the learned potential PET-MAD, 64 runs (162 atoms): 2,190 to 7,304 s each on 4 vCPUs (AMD EPYC, Intel Xeon).", "r²SCAN relaxation, 128 runs (162 atoms): 320 to 14,587 s each on 16 vCPUs (AMD EPYC, Intel Xeon).", "HSE06 single point, 3 runs (162 atoms): 591 to 923 s each on 16 vCPUs (AMD EPYC)."]}